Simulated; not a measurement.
{"formula": "Ca2LaPd9", "space_group": "R-3m", "property": "Bader charges", "method": {"name": "r²SCAN, with Bader's analysis of the density", "program": "our DFT code", "known_error": "In our tests on over 100 crystals, our DFT code's and VASP's mean charges of an element differed by 0.01 e in the median, and by about 0.3 e at most, in perchlorates, where our DFT code's match a calculation with all the electrons."}, "notes": ["Sites are numbered by element in the order of the structure's list, and are given only where an element's atoms differ by 0.05 e or more.", "A Bader charge is not an oxidation state: in a salt it's usually smaller, and in an alloy it also counts how the atoms share the space.", "Our own script averages the atoms' charges, and gives any maximum of the density on a bond between two like atoms of a non-metal or metalloid to those atoms.", "Electrons between the atoms, as in an electride, count as an atom's unless the density has a maximum there."], "structure": {"cell": {"a": 5.361, "c": 26.826}, "sites": [["Ca", "6c", 0, 0, 0.1415], ["La", "3a", 0, 0, 0], ["Pd", "3b", 0, 0, 0.5], ["Pd", "6c", 0, 0, 0.3329], ["Pd", "18h", 0.1658, 0.8342, 0.2486]], "relaxed_in": "r²SCAN", "starting_structure": "a calculated one from the Alexandria database"}, "values": {"mean_charges_e": {"Ca": 1.39, "La": 1.68, "Pd": -0.49}, "charges_of_unlike_sites_e": {"Pd1": -0.63, "Pd2": -0.38, "Pd3": -0.51}, "mean_basin_volumes_Å3": {"Ca": 13.4, "La": 21.2, "Pd": 19.4}}, "ground_state": {"method": "r²SCAN", "program": "our DFT code", "energy_above_hull_meV_per_atom": 0, "magnetic_order": "none"}, "run_times": {"this_property": ["Our DFT code, r²SCAN single point with Bader charges (12 atoms, 500 k-points): 38 s on 4 vCPUs (AMD EPYC)."]}}